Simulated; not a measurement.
{"material": "an amorphous solid of 69.1% In₂O₃, 14.1% SnO₂, 16.7% ZnO by moles", "nominal_atomic_percent": {"In": 32.8, "O": 59.88, "Sn": 3.36, "Zn": 3.97}, "how_its_cells_were_made": "The learned potential PET-MAD-S 1.6 cooled 6 melts of about 99 atoms (starting temperature 3000 to 3700 K) at 67 to 81 K/ps, with its pressure corrected to DFT's, to 45% of their starting temperature, and then to 300 K in a few ps. VASP, in r²SCAN+rVV10 without spin, then relaxed each glass's atoms and volume at 0 K. Springs kept the hot anions from pairing. So fast a quench leaves more disorder than a real glass has, and the composition may really crystallise or unmix.", "cell": "Number 3 of 6. One cell's values scatter about the glass's.", "atoms_in_the_cell": {"In": 32, "O": 60, "Sn": 4, "Zn": 4}, "structure": {"method": "A learned potential's quench, last relaxed in r²SCAN+rVV10 by our DFT code.", "cubic_cell_side_angstrom": 10.942, "positions_angstrom": {"In": [[7.51, 0.24, 7.98], [5.26, 0.84, 10.38], [10.58, 7.79, 6.21], [1.91, 10.54, 6.44], [8.79, 7.54, 2.98], [4.0, 5.06, 9.45], [2.04, 1.61, 9.67], [3.56, 0.94, 2.24], [10.54, 10.28, 8.83], [5.86, 3.3, 1.92], [1.57, 7.69, 9.06], [7.22, 3.63, 9.65], [9.61, 6.88, 9.63], [0.59, 4.9, 4.27], [6.71, 0.15, 2.9], [3.76, 3.57, 4.4], [9.74, 10.36, 3.97], [0.78, 1.73, 3.45], [4.97, 10.62, 5.92], [4.5, 2.4, 7.41], [7.34, 7.78, 6.11], [1.57, 7.99, 3.08], [7.46, 9.54, 0.15], [9.23, 1.18, 0.41], [9.16, 4.49, 1.95], [3.26, 7.11, 5.8], [3.82, 9.15, 0.41], [1.48, 4.75, 7.4], [7.12, 2.4, 5.02], [9.14, 4.86, 6.95], [0.82, 10.23, 1.13], [6.47, 6.46, 0.28]], "O": [[9.41, 0.27, 7.26], [8.65, 4.97, 9.0], [3.73, 7.61, 3.77], [8.72, 2.88, 6.27], [8.63, 10.61, 9.78], [3.0, 5.36, 0.33], [7.55, 3.58, 3.2], [5.28, 6.77, 9.5], [7.19, 0.66, 0.94], [8.83, 3.17, 0.17], [7.5, 5.52, 5.86], [6.22, 1.19, 6.6], [2.01, 8.46, 1.15], [4.94, 4.81, 3.09], [4.96, 7.46, 1.36], [8.98, 7.36, 7.51], [8.18, 0.74, 4.22], [7.42, 9.06, 2.21], [5.95, 4.45, 0.15], [0.12, 3.6, 2.47], [0.76, 9.05, 7.5], [0.16, 0.54, 10.49], [10.54, 8.84, 2.63], [2.56, 5.02, 5.4], [9.05, 8.59, 4.96], [6.43, 9.39, 7.41], [0.44, 5.95, 8.92], [6.79, 1.69, 9.26], [5.41, 1.76, 3.49], [2.79, 0.18, 0.29], [6.77, 7.23, 4.09], [1.06, 3.18, 10.65], [0.24, 0.35, 5.21], [5.3, 7.07, 6.68], [1.86, 10.86, 2.96], [1.78, 5.83, 2.68], [5.57, 4.09, 8.36], [10.44, 5.46, 0.45], [7.94, 7.66, 10.47], [2.87, 3.52, 8.4], [0.54, 2.96, 5.18], [2.62, 2.72, 2.96], [10.74, 3.45, 7.9], [10.91, 5.69, 6.15], [5.3, 3.58, 5.74], [9.8, 5.82, 3.56], [1.41, 8.02, 5.11], [3.39, 1.06, 5.87], [1.02, 0.91, 7.86], [3.91, 1.0, 8.81], [3.24, 8.78, 9.39], [4.56, 2.16, 0.82], [4.81, 10.11, 2.08], [5.59, 9.68, 10.12], [7.71, 6.02, 1.89], [10.26, 0.64, 2.2], [10.87, 8.58, 10.08], [3.64, 9.18, 6.7], [6.03, 9.75, 4.48], [2.88, 6.41, 7.85]], "Sn": [[5.47, 8.39, 3.11], [4.89, 8.36, 8.33], [10.5, 1.86, 6.61], [1.26, 4.64, 1.05]], "Zn": [[3.74, 6.01, 2.12], [5.85, 5.18, 6.81], [6.85, 5.33, 3.87], [10.37, 4.0, 9.81]]}}, "density": {"method": "The volume that VASP's r²SCAN+rVV10 gave after the learned potential's quench.", "known_error": "It was 4% from the measured density (root mean square) in 45 oxide glasses and dense films.", "g_per_cm3": 6.81}, "thermal_conductivity": {"method": "Calculated by the harmonic theory of Allen and Feldman, in r²SCAN+rVV10 without spin, by our plane-wave PAW DFT code. That relaxed the cell's atoms again at its volume, to 0.003 eV/Å, and found its force constants by perturbation theory, at 500 eV and Γ. They were interpolated to 4×4×4 wavevectors, with the long-ranged forces of the Born charges. A mode's diffusivity sums its couplings to the others by the heat flux, and we gave that sum's delta function a Gaussian's standard deviation of 1 meV, which is four spacings of the lower half of the modes. The modes have Bose–Einstein statistics, and the structure is frozen at every temperature. Anharmonicity, the long free paths of sound waves, any electrons' heat and a film's interfaces are left out.", "known_error": "It usually reads low, and it failed its check on films. For about 55 bulk oxide glasses at room temperature, it gave a median 0.8 of the measured value, and 0.65 to 1.1 for eight in ten. About a quarter of those were measured as diffusivities, which we multiplied by our own heat capacities. For 19 oxide and nitride films the median was 0.8 too, but that range was 0.5 to 1.6, and it predicted the changes between one laboratory's films no better than assuming none. In–Zn and In–Ga–Zn oxides read 0.45 to 0.75, and no oxide of Hf or Zr could be checked. Other temperatures are nearly unchecked, and the cold values can be much lower still, as Si₃N₄'s was at 100 K.", "at_300_k_w_per_m_k": 0.813, "along_x_y_and_z_at_300_k_w_per_m_k": [0.849, 0.78, 0.809], "by_temperature_w_per_m_k": {"100 K": 0.452, "150 K": 0.598, "200 K": 0.699, "250 K": 0.766, "300 K": 0.813, "400 K": 0.867, "500 K": 0.897, "600 K": 0.914}}, "dielectric_response": {"method": "Perturbation theory in r²SCAN+rVV10 by our DFT code, on a shifted 2×2×2 mesh, with the ions' part from the harmonic modes at Γ. One soft mode can dominate that part in a cell.", "known_error": "These weren't themselves checked against measurements. In 356 oxide cells both constants were a median 2% above those of a method in VASP, whose static constant erred by about 25% against measured oxides. That one was 1.6 to 1.8 times too high for five of nine films with much La or Zr, and only 0.4 to 0.6 of the four highest measured constants, those of Nb₂O₅, SrTa₂O₆, LaLuO₃ and a bismuth borate.", "electronic_dielectric_constant": 4.48, "static_dielectric_constant": 15.0, "mean_born_charges_e": {"In": 3.26, "O": -2.15, "Sn": 4.05, "Zn": 2.2}}, "run_times": ["r²SCAN+rVV10 relaxation, perturbation theory with a field and Allen–Feldman sums in our DFT code (100 atoms): 739 s on 16 vCPUs (AMD EPYC)."]}